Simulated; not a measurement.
{"formula": "BiHfIrO6", "space_group": "P-31c", "property": "relaxed structure and formation energy", "method": {"name": "r²SCAN", "program": "dft", "known_error": "On oxides and halides in our tests, it missed measured formation enthalpies by 0.07 eV per atom and volumes by 1% on average. Its competing phases and elements may have used any of our builds. Put on one zero, their energies agreed within 0.13 meV per atom in nine of ten, but about one magnetic run in fifty ended in another state."}, "notes": ["A learned potential took the relaxation's first steps, and DFT finished it. No distortion of lower symmetry was looked for, except any that an order of spins or orbitals brings, so the crystal may be unstable against one.", "The values with spin–orbit coupling rest on a further run, with no atom moved and the spins started along c. All the others leave it out. In our tests on four compounds of Pb, formation energies lay 0.12 eV per atom below measured enthalpies on average without the coupling, and 0.03 below with it.", "The hull is built from a list of measured and predicted phases of these elements, in the same method. Most of those were relaxed by a learned potential and then loosely by DFT, which in a few left the potential's cell as it was.", "In our tests the cohesive energies of 22 transition metals missed by 0.4 eV per atom on average, and a compound carries its elements' errors in proportion.", "Without spin–orbit coupling, which lowers free atoms of Tl, Pb, Bi and Po, the cohesive energy is too high.", "The states at the Fermi level are averaged over about 0.1 eV.", "The formation energy is relative to rhombohedral Bi, hcp Hf, fcc Ir and O₂ molecules.", "Our list of phases has no other structure of this formula, so none was compared.", "Without a U, r²SCAN can turn an insulating oxide or halide with moments into a metal.", "The magnetic orders were compared without spin–orbit coupling, which is strong on Ir, and can change which is lowest.", "r²SCAN can give a metal moments that are too large, or that the real one lacks, and can choose the wrong order."], "caution": "Some of these results are doubtful; see the notes after them.", "structure": {"cell": {"a": 5.308, "c": 9.919}, "sites": [["Bi", "2b", 0, 0, 0], ["Hf", "2c", "1/3", "2/3", 0.25], ["Ir", "2d", "2/3", "1/3", 0.25], ["O", "12i", 0.0154, 0.3686, 0.639]], "relaxed_in": "r²SCAN", "before_relaxation": {"source": "a calculated one from the Alexandria database", "space_group": "P-31c", "cell": {"a": 5.344, "c": 10.032}, "sites": [["Bi", "2b", 0, 0, 0], ["Hf", "2c", "1/3", "2/3", 0.25], ["Ir", "2d", "2/3", "1/3", 0.25], ["O", "12i", 0.013, 0.3668, 0.6392]]}}, "values": {"formation_energy_eV_per_atom": -1.855, "energy_above_hull_meV_per_atom": 107, "cohesive_energy_eV_per_atom": 5.5, "band_gap_eV": 0.0, "states_at_fermi_level_per_eV_per_atom": 0.27, "unenhanced_sommerfeld_coefficient_mJ_per_K2_per_mol_of_atoms": 0.64, "density_g_per_cm3": 9.27, "volume_Å3_per_atom": 13.45, "magnetic_order": "ferromagnetic", "kind_of_order_is_decided_in_this_method": true, "net_moment_μB_per_formula_unit": 2.0, "formation_energy_with_spin_orbit_eV_per_atom": -1.815, "band_gap_with_spin_orbit_eV": 0.0, "states_at_fermi_level_with_spin_orbit_per_eV_per_atom": 0.21, "dimensions_of_bonding": 3, "is_polar": false, "nearest_neighbours_Å": {"Ir–O": 1.97, "Hf–O": 2.08, "Bi–O": 2.36}, "neighbours": {"Bi": "6 O at 2.36 Å [BiO₆ octahedron]", "Hf": "6 O at 2.08 Å [HfO₆ octahedron, angles 79 to 95°]", "Ir": "6 O at 1.97 Å [IrO₆ octahedron, angles 84 to 92°]", "O": "1 Ir at 1.97 Å, 1 Hf at 2.08 Å (Ir–O–Hf 98°) and 1 Bi at 2.36 Å"}, "shortest_distances_of_other_pairs_Å": {"Hf–Ir": 3.06, "Bi–Hf": 3.94, "Bi–Ir": 3.94}, "lowest_mixture_of_other_formulas": [{"formula": "Bi3Ir3O11", "space_group": "Pn-3", "share_of_atoms": 0.63, "formation_energy_eV_per_atom": -1.102, "structure_is_from": "the Materials Project"}, {"formula": "HfO2", "space_group": "P2_1/c", "share_of_atoms": 0.333, "formation_energy_eV_per_atom": -3.802, "structure_is_from": "the Materials Project"}, {"formula": "O2", "space_group": "C2/m", "share_of_atoms": 0.037, "formation_energy_eV_per_atom": -0.028, "structure_is_from": "the Materials Project"}], "energy_above_that_mixture_meV_per_atom": 107}, "notes_on_the_results": {"notes": ["Through its 6 O, Bi shares corners with 6 Hf and 6 Ir. Through its 6 O, Hf shares edges with 3 Ir, and corners with 6 Bi. Through its 6 O, Ir shares edges with 3 Hf, and corners with 6 Bi.", "The Ir ions lie on a symmetry axis and, by a rough count from the net moment, may have their d level partly filled. Uniform strains that split it led to no clearly lower state, but no run started from a Jahn–Teller distortion that alternates from ion to ion. So r²SCAN could have missed a gap that needs such a distortion, or an order of the orbitals or charges.", "It has no gap, as the valence and conduction bands overlap, by at least 0.21 eV.", "With spin–orbit coupling it has no gap, as the valence and conduction bands, of both spins together, overlap by at least 0.12 eV. Without it there is none, as they overlap by at least 0.21 eV. The two overlaps come from different k-points, so a change in them needn't all be the coupling's."]}, "run_times": {"relaxation_and_ground_state": ["The learned potential PET-MAD, first guess at the structure, which DFT may not use (18 atoms): 8 s on 4 vCPUs (AMD EPYC).", "r²SCAN single point, 3 runs (18 atoms): from 12 s (150 k-points, light settings) to 15 s (48 k-points, spin-polarised) on 4 vCPUs (AMD EPYC), summing to 40 s.", "r²SCAN single point, 17 runs (spin-polarised): from 8 s (18 atoms, 150 k-points, light settings) to 77 s (36 atoms, 300 k-points) on 16 vCPUs (AMD EPYC), summing to 5.5 min.", "r²SCAN relaxation (18 atoms, 196 k-points, spin-polarised, 6 steps): 19 s on 16 vCPUs (AMD EPYC).", "r²SCAN single point with band energies, 6 runs (18 atoms, 600 k-points, spin-polarised): from 22 s (bands at 12 k-points) to 58 s (bands at 410 k-points) on 16 vCPUs (AMD EPYC), summing to 3.2 min.", "r²SCAN single point with density of states (18 atoms, 75 k-points, 600-point k-mesh for the density of states, spin-polarised): 17 s on 16 vCPUs (AMD EPYC).", "r²SCAN+SOC single point with density of states (18 atoms, 75 k-points, 600-point k-mesh for the density of states): 34 s on 16 vCPUs (AMD EPYC).", "r²SCAN+SOC single point with band energies (18 atoms, 75 k-points, bands at 16 k-points): 23 s on 16 vCPUs (AMD EPYC).", "Together these used 2.8 vCPU-hours."]}}